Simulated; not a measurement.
{"formula": "SbO(PO4)", "space_group": "Fddd", "property": "relaxed structure and formation energy", "method": {"name": "r²SCAN", "program": "dft", "known_error": "On oxides and halides in our tests, it missed measured formation enthalpies by 0.07 eV per atom and volumes by 1% on average. Its competing phases and elements may have used any of our builds. Put on one zero, their energies agreed within 0.13 meV per atom in nine of ten, but about one magnetic run in fifty ended in another state."}, "notes": ["A learned potential took the relaxation's first steps, and DFT finished it. No distortion of lower symmetry was looked for, except any that an order of spins or orbitals brings, so the crystal may be unstable against one.", "The values with spin–orbit coupling rest on a further run, with no atom moved. All the others leave it out.", "The hull is built from a list of measured and predicted phases of these elements, in the same method. Most of those were relaxed by a learned potential and then loosely by DFT, which in a few left the potential's cell as it was.", "A label such as O1 counts that element's sites, in the structure's order.", "The formation energy is relative to rhombohedral Sb, black P (measured enthalpies usually start from red P or else from white P, which lies higher) and O₂ molecules.", "The relaxed crystal is itself among the listed phases, one from the Materials Project.", "The gap in r²SCAN is typically 20 to 30% too narrow, by our tests."], "structure": {"origin_choice": 2, "cell": {"a": 7.109, "b": 11.752, "c": 16.496}, "sites": [["Sb", "16c", 0, 0, 0], ["P", "16g", 0.125, 0.125, 0.4109], ["O", "16g", 0.125, 0.125, 0.0479], ["O", "32h", 0.0493, 0.3635, 0.0349], ["O", "32h", 0.1111, 0.0188, 0.3556]], "relaxed_in": "r²SCAN", "before_relaxation": {"source": "a calculated one from the Materials Project", "space_group": "Fdd2", "cell": {"a": 11.909, "b": 16.694, "c": 7.158}, "sites": [["Sb", "16b", 0.1228, 0.1239, 0], ["P", "16b", 0.0005, 0.2854, 0.8747], ["O", "16b", 0.0031, 0.4243, 0.3751], ["O", "16b", 0.01, 0.1595, 0.202], ["O", "16b", 0.0139, 0.3389, 0.049], ["O", "16b", 0.1051, 0.2291, 0.8573], ["O", "16b", 0.1073, 0.2682, 0.3903]]}}, "values": {"formation_energy_eV_per_atom": -1.894, "energy_above_hull_meV_per_atom": 45, "cohesive_energy_eV_per_atom": 4.77, "band_gap_eV": 3.35, "gap_is_direct": true, "least_direct_gap_eV": 3.35, "density_g_per_cm3": 4.49, "volume_Å3_per_atom": 12.3, "magnetic_order": "none", "formation_energy_with_spin_orbit_eV_per_atom": -1.888, "band_gap_with_spin_orbit_eV": 3.35, "least_direct_gap_with_spin_orbit_eV": 3.35, "dimensions_of_bonding": 3, "is_polar": false, "nearest_neighbours_Å": {"P–O": 1.53, "Sb–O": 1.89}, "neighbours": {"Sb": "6 O (2 at 1.89, 2 at 2.02 and 2 at 2.04 Å) [SbO₆ octahedron, angles 86 to 94°]", "P": "4 O (2 at 1.53 and 2 at 1.55 Å)", "O1": "2 Sb at 1.89 Å (131° apart)", "O2": "1 P at 1.53 Å and 1 Sb at 2.04 Å (P–O–Sb 142°)", "O3": "1 P at 1.55 Å and 1 Sb at 2.02 Å (P–O–Sb 124°)"}, "shortest_distances_of_other_pairs_Å": {"Sb–Sb": 3.43}, "lowest_mixture_of_other_formulas": [{"formula": "Sb2(PO4)3", "space_group": "P2_1/c", "share_of_atoms": 0.809, "formation_energy_eV_per_atom": -1.973, "structure_is_from": "the Materials Project"}, {"formula": "Sb2O5", "space_group": "C2/c", "share_of_atoms": 0.167, "formation_energy_eV_per_atom": -1.415}, {"formula": "O2", "space_group": "C2/m", "share_of_atoms": 0.024, "formation_energy_eV_per_atom": -0.028, "structure_is_from": "the Materials Project"}], "energy_above_that_mixture_meV_per_atom": -61}, "measured": ["Measured on SbPO5 (C2/c): volume 12.35 Å³/atom (diffraction)."], "notes_on_the_results": {"notes": ["The crystal's relaxation began in space group Fdd2 with 28 atoms in the primitive cell, and ended within 0.03 Å of the higher symmetry of space group Fddd.", "Through its 6 O, Sb shares corners with 2 Sb (Sb–O–Sb 131°) and 4 P. Through its 4 O, P shares corners with 4 Sb.", "The crystal lies 45 meV per atom above another structure of this formula, a measured one (COD 1530584) in space group C2/c. That structure has a formation energy of −1.939 eV per atom and 12.4 Å³ per atom, and is listed with 14 atoms in its primitive cell. On its own mesh of k-points, that structure's gap is 3.7 eV in r²SCAN.", "No moments survive from a start with parallel spins.", "The band gap is direct, at Γ."]}, "run_times": {"relaxation_and_ground_state": ["The learned potential PET-MAD, first guess at the structure, which DFT may not use (28 atoms): 17 s on 4 vCPUs (Intel Xeon).", "r²SCAN single point, 2 runs (28 atoms): 11 s (3×3×3 k-mesh) and 37 s (32 k-points, spin-polarised) on 4 vCPUs (Intel Xeon).", "r²SCAN single point (28 atoms, 135 k-points): 7 s on 16 vCPUs (AMD EPYC).", "r²SCAN relaxation (28 atoms, 32 k-points, 7 steps): 11 s on 16 vCPUs (AMD EPYC).", "r²SCAN single point with band energies (28 atoms, 32 k-points, bands at 64 k-points): 11 s on 16 vCPUs (AMD EPYC).", "r²SCAN single point with band energies (28 atoms, 32 k-points, bands at 4 k-points): 18 s on 4 vCPUs (Intel Xeon).", "r²SCAN+SOC single point with band energies (28 atoms, 3×3×3 k-mesh, bands at 10 k-points): 14 s on 16 vCPUs (AMD EPYC).", "Together these used 17 vCPU-minutes."]}}